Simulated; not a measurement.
{"series": "Permittivity and gap: perovskite SrZrO₃ with 1 In for Zr and 1 M for Zr in 8 formula units, in the lowest arrangement found, stress-free", "what_changes": "M", "about": "These values are gathered from the members' own records, and the series may have further members that aren't given here. A pair of members is compared in the methods that have both. The methods disagree on it if two put it in opposite orders, each by more than any stated margin, and it's otherwise too close to tell if one is within that margin. Signs are counted likewise. A percentage is null where the mean size is within the margin. Agreement between methods doesn't show that they're right.", "quantities": [{"quantity": "1000 over the mean static permittivity", "methods_and_checks": ["DFT in VASP at 0 K, in small ordered cells, from structures that the learned potential PET-MAD proposed. Each functional has its own relaxations. A ferroelectric cell's permittivity is that of one frozen domain. So a dopant or strain that makes it more polar can lower it here, and yet raise it at room temperature, by bringing the Curie point nearer. No such permittivity has a check against measurements. Of the checks against measurements that bear on such cells, r²SCAN+rVV10 passed 2 and missed 1, as the members' records say. It missed the check of changes with doping and alloying. A doped cell is one arrangement in one shape of cell, either of which can decide the sign of a change."], "members": [{"member": "Nb", "note": "As the cell repeats, its added Nb and In atoms form endless rows of sites under 4 Å apart.", "r²SCAN+rVV10": 25.2, "PBEsol": 23.2, "LDA": 28.0}, {"member": "Ta", "note": "As the cell repeats, its added Ta and In atoms form endless rows of sites under 4 Å apart.", "r²SCAN+rVV10": 28.9, "PBEsol": 26.6, "LDA": 30.3}], "agreement": {"margin": 0.4, "all methods": {"on_each_member's_sign": {"agree": 2, "disagree": 0}, "on_each_pair's_order": {"agree": 1, "disagree": 0}}, "PBEsol against r²SCAN+rVV10": {"on_each_member's_sign": {"agree": 2, "disagree": 0}, "on_each_pair's_order": {"agree": 1, "disagree": 0}, "mean_difference": -2.15, "mean_absolute_difference_as_percent_of_the_mean_size": 7.9, "mean_absolute_difference_in_changes_between_members_as_percent_of_their_mean_size": 8.1}, "LDA against r²SCAN+rVV10": {"on_each_member's_sign": {"agree": 2, "disagree": 0}, "on_each_pair's_order": {"agree": 1, "disagree": 0}, "mean_difference": 2.1, "mean_absolute_difference_as_percent_of_the_mean_size": 7.8, "mean_absolute_difference_in_changes_between_members_as_percent_of_their_mean_size": 37.8}}}, {"quantity": "the permittivity between fields of ±1 MV/cm along the most polarisable axis", "methods_and_checks": ["DFT in VASP at 0 K, in small ordered cells, from structures that the learned potential PET-MAD proposed. Each functional has its own relaxations. For such cells it has no check against measurements. A doped cell is one arrangement in one shape of cell, either of which can decide the sign of a change."], "members": [{"member": "Nb", "note": "As the cell repeats, its added Nb and In atoms form endless rows of sites under 4 Å apart.", "r²SCAN+rVV10": 43.4, "PBEsol": 48.4, "LDA": 39.5}, {"member": "Ta", "note": "As the cell repeats, its added Ta and In atoms form endless rows of sites under 4 Å apart.", "r²SCAN+rVV10": 36.8, "PBEsol": 41.1, "LDA": 35.8}], "agreement": {"margin": 1.2, "all methods": {"on_each_member's_sign": {"agree": 2, "disagree": 0}, "on_each_pair's_order": {"agree": 1, "disagree": 0}}, "PBEsol against r²SCAN+rVV10": {"on_each_member's_sign": {"agree": 2, "disagree": 0}, "on_each_pair's_order": {"agree": 1, "disagree": 0}, "mean_difference": 4.65, "mean_absolute_difference_as_percent_of_the_mean_size": 11.6, "mean_absolute_difference_in_changes_between_members_as_percent_of_their_mean_size": 10.6}, "LDA against r²SCAN+rVV10": {"on_each_member's_sign": {"agree": 2, "disagree": 0}, "on_each_pair's_order": {"agree": 1, "disagree": 0}, "mean_difference": -2.45, "mean_absolute_difference_as_percent_of_the_mean_size": 6.1, "mean_absolute_difference_in_changes_between_members_as_percent_of_their_mean_size": 43.9}}}, {"quantity": "the gap, in eV", "methods_and_checks": ["DFT in VASP at 0 K, in small ordered cells, from structures that the learned potential PET-MAD proposed. Each functional has its own relaxations, but for the hybrids and any G₀W₀, which are on the r²SCAN+rVV10 structures. Of the checks against measurements that bear on such cells, HSE06 passed 1 and missed none, as the members' records say. A doped cell is one arrangement in one shape of cell, either of which can decide the sign of a change."], "members": [{"member": "Nb", "note": "As the cell repeats, its added Nb and In atoms form endless rows of sites under 4 Å apart.", "r²SCAN+rVV10": 3.23, "PBEsol": 2.82, "LDA": 2.79, "HSE06": 4.27, "dielectric-dependent hybrid": 4.68}, {"member": "Ta", "note": "As the cell repeats, its added Ta and In atoms form endless rows of sites under 4 Å apart.", "r²SCAN+rVV10": 3.62, "PBEsol": 3.14, "LDA": 3.09, "HSE06": 4.65, "dielectric-dependent hybrid": 5.09}], "agreement": {"margin": 0.02, "all methods": {"on_each_member's_sign": {"agree": 2, "disagree": 0}, "on_each_pair's_order": {"agree": 1, "disagree": 0}}, "PBEsol against r²SCAN+rVV10": {"on_each_member's_sign": {"agree": 2, "disagree": 0}, "on_each_pair's_order": {"agree": 1, "disagree": 0}, "mean_difference": -0.445, "mean_absolute_difference_as_percent_of_the_mean_size": 13.0, "mean_absolute_difference_in_changes_between_members_as_percent_of_their_mean_size": 17.9}, "LDA against r²SCAN+rVV10": {"on_each_member's_sign": {"agree": 2, "disagree": 0}, "on_each_pair's_order": {"agree": 1, "disagree": 0}, "mean_difference": -0.485, "mean_absolute_difference_as_percent_of_the_mean_size": 14.2, "mean_absolute_difference_in_changes_between_members_as_percent_of_their_mean_size": 23.1}, "HSE06 against r²SCAN+rVV10": {"on_each_member's_sign": {"agree": 2, "disagree": 0}, "on_each_pair's_order": {"agree": 1, "disagree": 0}, "mean_difference": 1.03, "mean_absolute_difference_as_percent_of_the_mean_size": 30.2, "mean_absolute_difference_in_changes_between_members_as_percent_of_their_mean_size": 2.6}, "dielectric-dependent hybrid against r²SCAN+rVV10": {"on_each_member's_sign": {"agree": 2, "disagree": 0}, "on_each_pair's_order": {"agree": 1, "disagree": 0}, "mean_difference": 1.46, "mean_absolute_difference_as_percent_of_the_mean_size": 42.6, "mean_absolute_difference_in_changes_between_members_as_percent_of_their_mean_size": 5.1}}}]}